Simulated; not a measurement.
{"formula": "Sc2TeO6", "space_group": "P4_2/mnm", "property": "point defect", "of": {"defect": "Sb on Te's site"}, "method": {"name": "HSE06 supercell at one k-point, with the atoms held where r²SCAN left them after a search in PBEsol, and corrected for its size", "program": "VASP 6.6.1, with our DFT code for the band gap and the permittivities, and pydefect 0.10.1 for the correction", "known_error": "Only two deep acceptors' levels were checked, which were 0.06 and 0.13 eV deeper than measured; it binds localised holes less deeply than our study in r²SCAN, by up to 2 eV in the widest gaps."}, "notes": ["Charges from +1 to −1 were calculated, in a supercell of 72 atoms whose images lie 9.5 Å apart. There, at one mean-value k-point, away from Γ, VASP relaxed nine defect structures with PBEsol, and then, with r²SCAN, the best at each charge that the defect held. A relaxation stops, often at its first step in the second functional, once it is predicted to gain under 4 meV more in the first or 8 meV in the second, and that gain is counted. One that runs out of steps may have up to 50 meV left. The size correction (after Kumagai and Oba) uses a static permittivity of 14.7 to 15.6 by axis.", "Only the nearest neighbours are listed, so longer bonds may be left out.", "The remaining notes are on the crystal's structure and ground state.", "The gap in r²SCAN is typically 20 to 30% too narrow, by our tests."], "caution": "Some of these results are doubtful; see the notes after them.", "values": {"host_band_gap_eV": 4.35, "stable_charges": [0, -1], "further_charges_may_be_stable": true, "transition_levels": [{"charges": "0/-1", "above_valence_band_eV": 0.32, "below_conduction_band_eV": 4.02}]}, "structure": {"cell": {"a": 4.739, "c": 9.46}, "sites": [["Sc", "4e", 0, 0, 0.3351], ["Te", "2a", 0, 0, 0], ["O", "4f", 0.2889, 0.2889, 0], ["O", "8j", 0.3117, 0.3117, 0.3463]], "relaxed_in": "r²SCAN", "starting_structure": "a calculated one from the Alexandria database"}, "ground_state": {"method": "r²SCAN", "program": "our DFT code", "energy_above_hull_meV_per_atom": 11, "magnetic_order": "none"}, "notes_on_the_results": {"notes": ["VASP then ran HSE06 on two of the defect's structures and on the perfect cell, with the atoms held. Those are the states that were stable in r²SCAN or might become so, and the hybrid hasn't tested any other charge. The valence-band top is the perfect cell's highest level, moved by r²SCAN's step from its k-point to the true top, and the gap of 4.3 eV is HSE06's by our DFT code. These values leave out spin–orbit coupling, which hardly changes the ground state's gap.", "As the Fermi level rises through the gap, the defect's charge goes from 0 to −1. (0/−1) lies 0.32 eV above the valence-band top and 4.02 eV below the conduction-band bottom. No positive state was found to be stable in the gap (but no starting structure put a second hole into the first one's distortion).", "Counting from the valence-band top, the study from r²SCAN's energies, in the same gap, has (0/−1) at 0.61 eV. That study's energy at a charge of 0 isn't plain r²SCAN's, whose self-interaction tends to spread a carrier. The trapped hole's energy is taken from its orbital, as calculated in the same structure without that carrier.", "At a charge of −1, it has 6 O at 1.99 Å, where Te had 6 O at 1.93 Å. At a charge of 0, with one unpaired electron and 67% of the atoms' spin on one O, it has 6 O at 1.94 to 2.04 Å, where Te had 6 O at 1.93 Å.", "At a charge of 0, HSE06 leaves a force of 0.7 eV/Å, net of any in the perfect cell, on an atom, so that state might gain up to some tenths of an eV by relaxing. With self-interaction taken out, the study in r²SCAN traps a hole 0.61 eV from the valence-band top, at a charge of 0. Methods can differ by half an eV or more on such a carrier, even on one structure.", "HSE06 often makes so wide a gap too narrow, by a few tenths of an eV or, in the widest, by over 2 eV, so levels may lie further from one edge or both than is given, and one just inside the true gap may be missed.", "The remaining notes are on the crystal's structure and ground state.", "The crystal lies 11 meV per atom above another structure of this formula, one from the Materials Project in space group P321."]}, "run_times": {"this_property": ["Our DFT code, r²SCAN single point (18 atoms, 75 k-points): 12 s on 4 vCPUs (Intel Xeon).", "Our DFT code, HSE06 single point with band energies (18 atoms, 32 k-points, bands at 1 k-point): 21 s on 16 vCPUs (AMD EPYC).", "Our DFT code, r²SCAN single point with band energies (18 atoms, 108 k-points, bands at 4 k-points): 21 s on 4 vCPUs (Intel Xeon).", "Our DFT code, r²SCAN DFPT Γ-point phonons, permittivity and Born charges with their ground state (18 atoms, 75 k-points, further k-points of its own for the field's response): 21 s on 16 vCPUs (AMD EPYC).", "pydefect, finite-size charge corrections, 15 runs: 2 to 3 s each on 4 vCPUs (AMD EPYC), summing to 38 s.", "Its runs, timed or not, include those on the perfect crystal, and the semilocal search for the defect's structures."]}}